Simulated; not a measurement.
{"formula": "RuPdPt14", "space_group": "P4/mmm", "property": "magnetic ground state among collinear orders", "method": {"name": "r²SCAN", "program": "dft", "known_error": "On metals with no moment on V to Ni or in an f shell in our tests, it told rightly whether a magnet has a net moment or is an antiferromagnet in 4 of 7, gave moments to 7 of 18 that have no magnetic order, and made weak magnets' moments several times too large. Its competing phases and elements may have used any of our builds. Put on one zero, their energies agreed within 0.13 meV per atom in nine of ten, but about one magnetic run in fifty ended in another state."}, "notes": ["The moments are spins alone, and a site's is that within a sphere whose radius is about 0.4 of its atom's shortest bond.", "A label such as Pt1 counts that element's sites, in the structure's order.", "The values with spin–orbit coupling rest on a further run, with no atom moved and the spins started along c. All the others leave it out.", "The magnetic orders were compared without spin–orbit coupling, which is strong on Ru, and can change which is lowest.", "r²SCAN can give a metal moments that are too large, or that the real one lacks, and can choose the wrong order."], "caution": "Some of these results are doubtful; see the notes after them.", "structure": {"cell": {"a": 5.561, "c": 7.857}, "sites": [["Ru", "1a", 0, 0, 0], ["Pd", "1c", 0.5, 0.5, 0], ["Pt", "1b", 0, 0, 0.5], ["Pt", "1d", 0.5, 0.5, 0.5], ["Pt", "2e", 0, 0.5, 0.5], ["Pt", "2f", 0, 0.5, 0], ["Pt", "8r", 0.2482, 0.2482, 0.2464]], "relaxed_in": "r²SCAN", "starting_structure": "a calculated one from the Alexandria database"}, "values": {"magnetic_order": "antiferromagnetic", "kind_of_order_is_decided_in_this_method": true, "net_moment_μB_per_formula_unit": 0.0, "site_moments_μB": {"Ru": [1.67, -1.67], "Pt1": [0.06, -0.06]}, "with_spin_orbit": {"sizes_of_spin_moments_μB": {"Ru": 1.5}}, "without_it_on_the_same_k_points": {"sizes_of_spin_moments_μB": {"Ru": 1.64}}, "list_of_orders": [{"order": "the ground state's order (spins opposed in all of the Ru–Ru pairs at 5.55 Å and none at 7.88 Å)", "energy_meV_per_magnetic_atom": -34}, {"order": "parallel spins (1.3 μB on Ru)", "energy_meV_per_magnetic_atom": 0}, {"order": "spins opposed in all of the Ru–Ru pairs at 5.55 Å and all at 7.88 Å", "energy_meV_per_magnetic_atom": 0.1}, {"order": "spins opposed in half of the Ru–Ru pairs at 5.55 Å and none at 7.88 Å (1.3 μB on Ru)", "energy_meV_per_magnetic_atom": 21}]}, "ground_state": {"method": "r²SCAN", "program": "dft", "energy_above_hull_meV_per_atom": 4}, "notes_on_the_results": {"notes": ["By their coarse meshes of k-points, the list's energies can be several meV off.", "Spins are opposed in all of the Ru–Ru pairs at 5.56 Å and in none at 7.86 Å. The spins form alternating (110) layers, 3.9 Å apart.", "This is the lowest state found from seven collinear starts. The list's distances and energies, per Ru, are from rougher runs with fewer k-points, on the structure relaxed from parallel spins. With the two compared states relaxed and with the full k-points, this state lies 39 meV per Ru below parallel spins. The list leaves out further states, from +37 up."]}}